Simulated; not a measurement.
{"formula": "Ba3HfV2O9", "space_group": "C2", "property": "refractive index and optical absorption", "method": {"name": "r²SCAN+U by independent particles, moved to HSE06's gap, without excitons, local fields, phonons or spin–orbit coupling", "program": "dft", "known_error": "We have no test on magnets, and in our tests on 54 other crystals with direct gaps over 1.2 eV, it missed the refractive index measured below the gap by 3% on average."}, "notes": ["The onsets share the error of HSE06's gap. In our tests on seven magnetic oxides of Ti or V, HSE06's gap was 0.9 to 2.2 eV wider than the measured one.", "The remaining notes are on the crystal's structure and ground state.", "r²SCAN+U can choose the wrong magnetic order, or give one to a crystal that really has none.", "A U can give moments to a compound with one d electron that really has none, as it does the metal SrVO₃, and VO₂, whose ions really pair.", "With a U, an order of the d orbitals can distort a crystal far more than it really does."], "caution": "Some of these results are doubtful; see the notes after them.", "values": {"refractive_index_at_long_wavelengths": 2.22, "electronic_permittivity": 4.94, "refractive_index_at_589_nm": 2.33, "refractive_index_at_589_nm_by_polarisation": {"along b": 2.29, "at 45° from c": 2.32, "at 44° from a": 2.38}, "birefringence_at_long_wavelengths": 0.035, "birefringence_at_589_nm": 0.096, "abbe_number": null, "onset_of_direct_absorption_at_1_per_μm_eV": 2.96, "onset_above_band_gap_eV": 0.38, "onset_of_direct_absorption_at_10_per_μm_eV": 3.01, "direct_absorption_at_589_nm_per_μm": 0, "efficiency_of_an_ideal_solar_cell_0.5_μm_thick_by_direct_absorption_percent": 4.0}, "structure": {"cell": {"a": 9.93, "b": 5.694, "c": 7.002, "beta": 90.55}, "sites": [["Ba", "2a", 0, 0, 0], ["Ba", "4c", 0.1668, 0.4994, 0.328], ["Hf", "2b", 0, 0.998, 0.5], ["V", "4c", 0.1633, 0.49, 0.8342], ["O", "2a", 0, 0.5068, 0], ["O", "4c", 0.0836, 0.2579, 0.6727], ["O", "4c", 0.0883, 0.7419, 0.6778], ["O", "4c", 0.171, 0.9999, 0.3314], ["O", "4c", 0.2457, 0.2853, 0.9914]], "relaxed_in": "r²SCAN+U (U = 1 eV on V)", "starting_structure": "a calculated one from the Alexandria database"}, "ground_state": {"method": "r²SCAN+U", "program": "dft", "energy_above_hull_meV_per_atom": 50, "magnetic_order": "antiferromagnetic"}, "notes_on_the_results": {"notes": ["Every transition is moved up by 1.45 eV, which makes the least direct gap 2.60 eV, as in HSE06. That is also its band gap, to within 0.02 eV.", "The transition across r²SCAN+U's least direct gap is forbidden or nearly so: its Kane energy 2|p|²/m is under 0.01 eV. The first transition at that point whose mean Kane energy is 1 eV or more lies 2.72 eV higher.", "Direct absorption that is under 1 per μm, but can still matter in a thick piece, begins at the least direct gap of 2.60 eV.", "The polarisations' onsets lie close together: their spread, from where one reaches 1 per μm to where all do, is 0.08 eV.", "Up to 10 eV, the mean ε₂, smoothed by 0.1 eV, has 5 peaks, of which the lowest in energy and the most prominent are 3.5 at 3.1 eV, 0.98 at 3.9 eV, 5.1 at 6.6 eV and 6.2 at 8.4 eV.", "The mean index rises by 0.1216 from 656 to 486 nm, for an Abbe number of 10.9, which doesn't count, since the crystal absorbs at or near those wavelengths.", "Sunlight (AM1.5G) offers 5.2 mA/cm² above the band gap of 2.58 eV, of which a film 500 nm thick on a mirror, with no reflection at its front, absorbs 1.9. With only the radiative loss of a perfect absorber with that gap, a film's efficiency would be 4.0%. That is as uncertain as the absorption near the edge.", "The shift exceeds the gap that it corrects, so the strength of the absorption near the edge is uncertain. Where that absorption is strong, the index is uncertain too, even at long wavelengths. In a magnet one shift for all transitions is crude, and those within an ion's own shell, which colour many such crystals, are missing.", "The remaining notes are on the crystal's structure and ground state.", "The crystal's relaxation began in space group P-3m1 with 15 atoms in the primitive cell, and didn't keep that symmetry.", "The lowest calculated mixture of competing phases rests on the fitted energy of V, with which that metal's compounds are usually off by 0.1 eV for each of its atoms, and seldom by over 0.3. Alloys and other metal-rich compounds of V are left out in r²SCAN+U, and one of them might lower the mixture."]}, "run_times": {"this_property": ["HSE06 single point with band energies (30 atoms, 30 k-points, bands at 4 k-points, spin-polarised): 3.0 min on 16 vCPUs (AMD EPYC).", "r²SCAN+U single point with independent-particle optics, 2 runs (30 atoms, 128 k-points, spin-polarised): 5.5 min (1 k-point for the optics, 98 empty bands) and 1.7 h (147 empty bands, k·p interpolation between the k-points) on 16 vCPUs (AMD EPYC).", "Together these used 29 vCPU-hours."]}}